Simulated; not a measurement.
{"formula": "Pd2Pt3Cu", "space_group": "C2/c", "property": "plasma frequency and Fermi velocity", "method": {"name": "r²SCAN", "program": "The DFT code and BoltzTraP2 26.3.1", "known_error": "In our tests on 28 metals, its plasma frequencies missed the measured ones by 13% in the median and were mostly too high, most of all in the magnets Fe and FeSn, at 1.7 and 2.6 times the measured."}, "notes": ["The sums over the Fermi surface are at 300 K, without spin–orbit coupling. The plasma frequency is Drude's, unscreened. All electrons are taken to have one mean free path λ, which isn't calculated. Correlations that make electrons heavier are left out."], "caution": "Some of these results are doubtful; see the notes after them.", "structure": {"cell": {"a": 13.378, "b": 5.487, "c": 4.77, "beta": 90.22}, "sites": [["Pd", "8f", 0.1629, 0.1231, 0.0799], ["Pt", "4e", 0, 0.3668, 0.25], ["Pt", "8f", 0.1651, 0.3745, 0.5801], ["Cu", "4e", 0, 0.8737, 0.25]], "relaxed_in": "r²SCAN", "starting_structure": "a calculated one from the Alexandria database"}, "values": {"plasma_frequency_eV": 4.24, "rms_fermi_velocity_1e5_m_per_s": 2.87, "resistivity_times_mean_free_path_1e-16_ohm_m2": 8.95, "lowest_plasma_frequency_eV": 3.6, "highest_plasma_frequency_eV": 4.63, "resistivity_times_mean_free_path_along_best_axis_1e-16_ohm_m2": 7.78, "resistivity_times_mean_free_path_along_worst_axis_1e-16_ohm_m2": 11.8}, "ground_state": {"method": "r²SCAN", "program": "dft", "energy_above_hull_meV_per_atom": 21, "magnetic_order": "none"}, "notes_on_the_results": {"notes": ["The plasma frequency is 4.63 eV along b, 4.43 at 23° from c and 3.60 at 4° from [101], with a root mean square of 4.24. On their own k-mesh, these sums have 1.22 states per eV and atom at the Fermi level.", "The resistivity times λ is 7.78 × 10⁻¹⁶ Ω m² along b, 8.18 at 28° from c and 11.8 at 8° from [101], with a harmonic mean of 8.95.", "A check of the slopes at some points suggests that the interpolation makes the plasma frequency about 4% too low.", "The remaining notes are on the crystal's structure and ground state.", "Another structure of this formula, one from OQMD in space group P-3m1, lies 8 meV per atom below the crystal."]}, "run_times": {"this_property": ["r²SCAN single point with band energies, 40 runs (12 atoms, 240 k-points): from 12 s (bands at 320 k-points) to 52 s (bands at 739 k-points) on 16 vCPUs, summing to 18 min.", "BoltzTraP2, band interpolation and Boltzmann transport, 4 runs (12 atoms, 12 bands): from 5 s (116 irreducible k-points) to 33 s (2,414 irreducible k-points) on 4 vCPUs (AMD EPYC), summing to 54 s.", "BoltzTraP2, band interpolation and Boltzmann transport, 2 runs (12 atoms, 12 bands): 1.7 min (6,656 irreducible k-points) and 6.9 min (13,804 irreducible k-points) on 32 vCPUs (AMD EPYC).", "Together these used 9.4 vCPU-hours."]}}